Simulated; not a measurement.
{"formula": "K3HPo", "space_group": "Pm-3m", "property": "effective masses", "method": {"name": "r²SCAN+rVV10 without spin–orbit coupling or phonons, as the bare bands' conductivity masses, averaged over each edge's carriers at 300 K", "program": "The DFT code and BoltzTraP2 26.3.1", "known_error": "Without spin–orbit coupling, masses in compounds of Tl, Pb, Bi, Po or At can be far off, and in our tests on two lead chalcogenides were about four times the measured ones or more."}, "notes": ["The distance to the next band is the least at one k-point, among the states within 0.1 eV of the edge.", "Spin–orbit coupling on its heavy atoms can change the masses markedly.", "Spin–orbit coupling splits a degenerate valence top, and in our tests on nine cubic crystals made the holes' density-of-states mass 1.8 times lighter.", "The remaining notes are on the crystal's structure and ground state.", "Nearly all the compounds of Po from which the hull is built are copies of like elements' compounds, so a missing competing phase is likelier than usual.", "Without spin–orbit coupling, the gap in r²SCAN+rVV10 of a compound of Pb, Bi or Po can be far wider than the real one, as it is in PbTe and Bi₂Te₃.", "With spin–orbit coupling a gap in r²SCAN+rVV10 is usually too narrow, so it needn't be nearer the real one than the gap without."], "structure": {"cell": {"a": 5.375}, "sites": [["K", "3c", 0, 0.5, 0.5], ["H", "1b", 0.5, 0.5, 0.5], ["Po", "1a", 0, 0, 0]], "relaxed_in": "r²SCAN+rVV10", "starting_structure": "a guess, made by putting other elements into another crystal's structure, with its cell estimated from like compounds, by learned potentials and a fit to DFT's volumes"}, "values": {"electron_mass_mₑ": 0.5, "electron_density_of_states_mass_mₑ": 0.46, "effective_density_of_conduction_states_at_300_K_per_cm3": 8e+18, "conduction_bottom_at": "Γ", "distance_to_the_next_conduction_band_eV": 0.52, "hole_mass_mₑ": 1.3, "hole_density_of_states_mass_mₑ": 4.5, "effective_density_of_valence_states_at_300_K_per_cm3": 2.4e+20, "valence_top_at": "Γ", "distance_to_the_next_valence_band_eV": 0.0}, "ground_state": {"method": "r²SCAN+rVV10", "program": "dft", "energy_above_hull_meV_per_atom": 0, "magnetic_order": "none"}, "notes_on_the_results": {"notes": ["Three bands meet at the valence top, to within 5 meV."]}, "run_times": {"this_property": ["r²SCAN+rVV10 single point with band energies, 4 runs (5 atoms, 54 k-points): from 5 s (bands at 28 k-points) to 15 s (bands at 134 k-points) on 4 vCPUs (Intel Xeon), summing to 37 s.", "r²SCAN+rVV10 single point with band energies, 3 runs (5 atoms, 54 k-points): from 5 s (bands at 242 k-points) to 10 s (bands at 320 k-points) on 16 vCPUs, summing to 20 s.", "BoltzTraP2, band interpolation and Boltzmann transport (5 atoms, 6 bands, 544 irreducible k-points): 25 s on 4 vCPUs (Intel Xeon).", "Together these used 9.5 vCPU-minutes."]}}